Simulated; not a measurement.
{"formula": "Cr4Ir5Zn", "space_group": "P4/mmm", "property": "magnetic ground state among collinear orders", "method": {"name": "r²SCAN", "program": "dft", "known_error": "On metals of V to Ni other than oxides and halides in our tests, it told rightly whether a magnet has a net moment or is an antiferromagnet in 82 of 96, made strong magnets' net moments 14% too large on average, and gave moments to 13 of 22 that have no magnetic order. Its competing phases and elements may have used any of our builds. Put on one zero, their energies agreed within 0.13 meV per atom in nine of ten, but about one magnetic run in fifty ended in another state."}, "notes": ["The moments are spins alone, and a site's is that within a sphere whose radius is about 0.4 of its atom's shortest bond.", "A label such as Cr1 counts that element's sites, in the structure's order.", "The values with spin–orbit coupling rest on a further run, with no atom moved and the spins started along c. All the others leave it out.", "r²SCAN puts the magnetic metals Cr, Fe and Co too low in energy beside many of their compounds, so one that has been made can seem unstable, most of all where that element is among its competing phases.", "Plain r²SCAN's moments in the antiferromagnetic metals that we tested were about right where the measured ones are large, but 1 to 2 μB too high where those are about 2 μB or less. Plain r²SCAN also gives moments, small or large, to many metals that have no magnetic order.", "r²SCAN's large moments on Cr made several metals' volumes over 5% too large in our tests."], "caution": "Some of these results are doubtful; see the notes after them.", "structure": {"cell": {"a": 2.736, "c": 18.165}, "sites": [["Cr", "2g", 0, 0, 0.1006], ["Cr", "2g", 0, 0, 0.3029], ["Ir", "1c", 0.5, 0.5, 0], ["Ir", "2h", 0.5, 0.5, 0.2013], ["Ir", "2h", 0.5, 0.5, 0.3987], ["Zn", "1b", 0, 0, 0.5]], "relaxed_in": "r²SCAN", "starting_structure": "a calculated one from the Alexandria database"}, "values": {"magnetic_order": "antiferromagnetic", "kind_of_order_is_decided_in_this_method": true, "net_moment_μB_per_formula_unit": 0.0, "site_moments_μB": {"Cr1": [2.63, -2.63], "Cr2": [2.45, -2.45]}, "with_spin_orbit": {"sizes_of_spin_moments_μB": {"Cr": {"from": 2.43, "to": 2.61}}}, "without_it_on_the_same_k_points": {"sizes_of_spin_moments_μB": {"Cr": {"from": 2.44, "to": 2.63}}}, "list_of_orders": [{"order": "the ground state's order (spins opposed in all of the Cr1–Cr1 pairs at 2.79 Å, none at 3.54 Å, none of the Cr1–Cr2 pairs at 3.55 Å and all of the Cr2–Cr2 pairs at 6.93 Å)", "energy_meV_per_magnetic_atom": -190}, {"order": "spins opposed in all of the Cr1–Cr1 pairs at 2.79 Å, none at 3.54 Å, none of the Cr1–Cr2 pairs at 3.55 Å and none of the Cr2–Cr2 pairs at 6.93 Å", "energy_meV_per_magnetic_atom": -174}, {"order": "spins opposed in all of the Cr1–Cr1 pairs at 2.79 Å, none at 3.54 Å, all of the Cr1–Cr2 pairs at 3.55 Å and all of the Cr2–Cr2 pairs at 6.93 Å", "energy_meV_per_magnetic_atom": -169}, {"order": "parallel spins", "energy_meV_per_magnetic_atom": 0}]}, "ground_state": {"method": "r²SCAN", "program": "dft", "energy_above_hull_meV_per_atom": 17}, "notes_on_the_results": {"notes": ["By their coarse meshes of k-points, the list's energies can be several meV off.", "Spins are opposed in all of the Cr1–Cr1 pairs at 2.74 Å and in all of the Cr2–Cr2 pairs at 2.74 Å.", "This is the lowest state found from 27 collinear starts. The list's distances and energies, per Cr, are from rougher runs with fewer k-points, on the structure relaxed from parallel spins. With the two compared states relaxed and with the full k-points, this state lies 217 meV per Cr below parallel spins. The list leaves out further states, from −163 up."]}}